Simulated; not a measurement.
{"formula": "CsGeTaS5", "space_group": "P-1", "property": "band gap under pressure", "method": {"name": "r²SCAN+rVV10, from cells of slightly less and more volume with the shape and atoms relaxed, at 0 K", "program": "dft", "known_error": "In our tests of r²SCAN on nine mostly stiff crystals without moments, the gap's dE/d ln V was on average 1.0 eV from the measured one and its dE/dP 7 meV per GPa, though a soft crystal's error per GPa can be many times that."}, "notes": ["The slopes leave out spin–orbit coupling, which can change them.", "The remaining notes are on the crystal's structure and ground state.", "The gap in r²SCAN+rVV10 is typically 20 to 30% too narrow, by our tests."], "structure": {"cell": {"a": 7.036, "b": 7.181, "c": 9.189, "alpha": 69.43, "beta": 77.63, "gamma": 74.09}, "sites": [["Cs", "2i", 0.0921, 0.3666, 0.3175], ["Ge", "2i", 0.4786, 0.7036, 0.3749], ["Ta", "2i", 0.2606, 0.9712, 0.9949], ["S", "2i", 0.0671, 0.7736, 0.9663], ["S", "2i", 0.1918, 0.8695, 0.2897], ["S", "2i", 0.2832, 0.1265, 0.7054], ["S", "2i", 0.4261, 0.6162, 0.6396], ["S", "2i", 0.4268, 0.2467, 0.9945]], "relaxed_in": "r²SCAN+rVV10", "starting_structure": "a calculated one from the Materials Project"}, "values": {"gap_slope_with_pressure_meV_per_GPa": -141, "gap_slope_with_log_volume_eV": 2.56, "least_direct_gap_slope_with_log_volume_eV": 2.34, "hydrostatic_bulk_modulus_GPa": 18.1}, "ground_state": {"method": "r²SCAN+rVV10", "program": "dft", "energy_above_hull_meV_per_atom": 0, "band_gap_eV": 1.22, "band_gap_with_spin_orbit_eV": 1.22, "magnetic_order": "none"}, "notes_on_the_results": {"notes": ["With 2% less and more volume (steps of 0.02 in ln V), and the shape and atoms relaxed, the pressure changes by +0.39 and −0.33 GPa, which is a bulk modulus of 18.1 GPa. Each 1% of volume changes a by 0.14%, b by 0.58% and c by 0.45%, and the angles too.", "The r²SCAN+rVV10 gap changes by −53 meV when squeezed and by +49 meV when stretched, so dE/d ln V is 2.56 eV and dE/dP is −141.0 meV per GPa.", "The least direct gap changes by −50 meV when squeezed and by +44 meV when stretched, so its dE/d ln V is 2.34 eV and its dE/dP is −129.3 meV per GPa."]}, "run_times": {"this_property": ["r²SCAN+rVV10 relaxation in a fixed cell, 11 runs (16 atoms, 112 k-points): from 25 s (3 steps) to 63 s (7 steps) on 16 vCPUs (AMD EPYC), summing to 7.7 min.", "r²SCAN+rVV10 single point with band energies, 3 runs (16 atoms, 24 k-points): from 10 s to 13 s (both of those: bands at 54 k-points) on 16 vCPUs (AMD EPYC), summing to 34 s.", "Together these used 2.2 vCPU-hours."]}}